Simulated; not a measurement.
{"formula": "Cu4ZrTe4", "space_group": "I-42m", "property": "infrared spectrum", "method": {"name": "r²SCAN+rVV10, from the harmonic vibrations at Γ and the Born charges, with the response to a field in r²SCAN", "program": "dft", "known_error": "In our tests of r²SCAN on 200 measured infrared and Raman lines of 41 crystals, half of the frequencies were within 1.6% and nine in ten within 7%, soft ones worst, but no intensity was compared with a measurement."}, "notes": ["By symmetry, the optical modes are 3A1 + B1, seen in Raman spectra alone; 4B2 + 7E, seen in both Raman and infrared spectra; and 2A2, seen in neither.", "Only a few kinds of bond are examined in naming a mode's motion, so it may also stretch others.", "The lines are at their harmonic, transverse frequencies. Stability away from Γ wasn't calculated. Intensities are areas, averaged over directions and for a mole of the formula as it's written. A relative one has the largest as 100, and is null where symmetry forbids the line. Brackets give the direction of the field that is absorbed. Only the main shares of the kinetic energy are given.", "The values leave out spin–orbit coupling.", "The remaining notes are on the crystal's structure and ground state.", "r²SCAN+rVV10 puts Cu's and Ag's filled d levels too high, so such a compound's gap is typically 0.6 to 1.1 eV too narrow, and can close."], "values": {"infrared_active_lines": 11, "strongest_line_cm-1": 249, "its_intensity_km_per_mol": 172, "total_intensity_km_per_mol": 329, "highest_polar_longitudinal_frequency_cm-1": 257, "lines": [{"frequency_cm-1": 62, "symmetry": "E (⊥ c)", "relative_intensity": 0, "raman_active": true, "kinetic_energy": "Te 64%, Cu 36%"}, {"frequency_cm-1": 74, "symmetry": "A2", "relative_intensity": null, "raman_active": false, "kinetic_energy": "Te 54%, Cu 46%"}, {"frequency_cm-1": 87, "symmetry": "E (⊥ c)", "relative_intensity": 0, "raman_active": true, "kinetic_energy": "Te 49%, Cu 45%"}, {"frequency_cm-1": 102, "symmetry": "A1", "relative_intensity": null, "raman_active": true, "kinetic_energy": "Te 59%, Cu 41%"}, {"frequency_cm-1": 111, "symmetry": "B1", "relative_intensity": null, "raman_active": true, "kinetic_energy": "Te 100%"}, {"frequency_cm-1": 112, "symmetry": "B2 (∥ c)", "relative_intensity": 0, "raman_active": true, "kinetic_energy": "Te 56%, Zr 26%, Cu 19%"}, {"frequency_cm-1": 116, "symmetry": "E (⊥ c)", "relative_intensity": 2, "raman_active": true, "kinetic_energy": "Cu 53%, Zr 25%, Te 22%", "motion": "stretches Cu–Te"}, {"frequency_cm-1": 126, "symmetry": "E (⊥ c)", "relative_intensity": 4, "raman_active": true, "kinetic_energy": "Cu 93%"}, {"frequency_cm-1": 137, "symmetry": "B2 (∥ c)", "relative_intensity": 0, "raman_active": true, "kinetic_energy": "Cu 75%, Te 25%", "motion": "stretches Cu–Te"}, {"frequency_cm-1": 142, "symmetry": "A1", "relative_intensity": null, "raman_active": true, "kinetic_energy": "Te 65%, Cu 35%"}, {"frequency_cm-1": 147, "symmetry": "A2", "relative_intensity": null, "raman_active": false, "kinetic_energy": "Cu 54%, Te 46%", "motion": "stretches Cu–Te"}, {"frequency_cm-1": 148, "symmetry": "E (⊥ c)", "relative_intensity": 18, "raman_active": true, "kinetic_energy": "Cu 70%, Te 29%", "motion": "stretches Cu–Te"}, {"frequency_cm-1": 160, "symmetry": "B2 (∥ c)", "relative_intensity": 16, "raman_active": true, "kinetic_energy": "Cu 73%, Te 23%", "motion": "stretches Cu–Te"}, {"frequency_cm-1": 165, "symmetry": "E (⊥ c)", "relative_intensity": 5, "raman_active": true, "kinetic_energy": "Cu 68%, Te 30%", "motion": "stretches Cu–Te"}, {"frequency_cm-1": 201, "symmetry": "A1", "relative_intensity": null, "raman_active": true, "kinetic_energy": "Te 76%, Cu 24%", "motion": "stretches Cu–Te"}, {"frequency_cm-1": 249, "symmetry": "E (⊥ c)", "relative_intensity": 100, "raman_active": true, "kinetic_energy": "Zr 55%, Te 39%", "motion": "stretches Zr–Te"}, {"frequency_cm-1": 254, "symmetry": "B2 (∥ c)", "relative_intensity": 45, "raman_active": true, "kinetic_energy": "Zr 60%, Te 36%", "motion": "stretches Zr–Te"}]}, "structure": {"cell": {"a": 5.987, "c": 12.25}, "sites": [["Cu", "4c", 0, 0.5, 0], ["Cu", "4e", 0, 0, 0.2343], ["Zr", "2a", 0, 0, 0], ["Te", "8i", 0.2355, 0.2355, 0.3716]], "relaxed_in": "r²SCAN+rVV10", "starting_structure": "a calculated one from the Alexandria database"}, "ground_state": {"method": "r²SCAN+rVV10", "program": "dft", "energy_above_hull_meV_per_atom": 58, "magnetic_order": "none"}, "notes_on_the_results": {"notes": ["The Born charges, as means over directions and each element's atoms, are 0.59 for Cu, 1.83 for Zr and −1.04 for Te. A line's dipole needn't follow from the mean Born charges, since their principal values run from 0.37 to 0.89 for Cu and from −2.12 to −0.48 for Te."]}, "run_times": {"this_property": ["r²SCAN+rVV10 finite-difference Γ-point phonons with their ground state (9 atoms, 75 k-points): 50 s on 16 vCPUs (AMD EPYC).", "r²SCAN DFPT permittivity and Born charges with their ground state (9 atoms, 75 k-points, further k-points of its own for the field's response): 49 s on 4 vCPUs (Intel Xeon 6975P-C).", "Together these used 17 vCPU-minutes."]}}